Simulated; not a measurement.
{"formula": "W7Mo", "space_group": "Im-3m", "property": "dilute substitutional solute", "of": {"solute": "Sn"}, "method": {"name": "r²SCAN supercell, relaxed in a fixed cell and corrected for its strain", "program": "dft", "known_error": "In pure non-magnetic metals, plain r²SCAN missed 22 measured heats of solution by 0.13 eV on average and up to 0.5, 32 changes of volume by 0.6 Å³ and up to 3.8, with transition metals' the worst, and 18 bindings with a vacancy by 0.07 eV and up to 0.2, and all three heats at saturation were 0.3 to 0.7 eV too high; no compound was checked."}, "notes": ["One atom of Sn took the place of one of W or Mo in a supercell of 64 atoms that repeats every 11.0 Å, and the atoms were relaxed in the fixed cell. Each of three unlike sites was calculated.", "No site between the atoms was calculated. Each relaxation kept its starting symmetry, so a lower form with less would have been missed. Zero-point motion and the entropy of vibrations are left out.", "An element's sites are numbered in the order in which the structure lists them.", "The values leave out spin–orbit coupling."], "values": {"replaces": "W", "site": ["W", "8c", 0.25, 0.25, 0.25], "heat_of_solution_from_its_element_eV": 1.55, "chemical_potential_of_the_replaced_atom_for_that_heat_from_its_element_eV": 0.0, "heat_of_solution_at_saturation_eV": 1.55, "change_of_volume_Å3_per_solute_atom": 3.5, "strongest_binding_with_a_neighbouring_vacancy_eV": 0.79, "that_vacancy_is_of": "W"}, "structure": {"cell": {"a": 6.336}, "sites": [["W", "6b", 0, 0.5, 0.5], ["W", "8c", 0.25, 0.25, 0.25], ["Mo", "2a", 0, 0, 0]], "relaxed_in": "r²SCAN", "starting_structure": "an ordered model of a disordered alloy, made by putting other elements into a structure from the Materials Project or the Crystallography Open Database and relaxing it with the learned potential PET-OMat"}, "ground_state": {"method": "r²SCAN", "program": "dft", "energy_above_hull_meV_per_atom": 8, "magnetic_order": "none"}, "notes_on_the_results": {"notes": ["Its heat of solution on W2 is 1.55 eV, counted from grey Sn (space group Fd-3m). That is for the growth of the host that favours the solute most, with a chemical potential, counted from the element at 0 K, of 0.00 eV for W, in equilibrium with solid WMo from OQMD. It would be 1.75 eV on W1 and 1.82 eV on Mo, in the growth that favours each. None of the compounds of Sn that were calculated would form first in that growth, so the heat at saturation is the same. The higher that is, the less dissolves. r²SCAN puts grey tin about 0.1 eV too low beside the metal, which raises a heat that is counted from it.", "Relaxing moves the nearest atoms: 12 W by 0.02 Å outwards on average; 2 Mo by 0.05 Å outwards on average. By the cell's stress and the host's bulk modulus, each atom of Sn would swell the crystal by 3.5 Å³, or 22% of a mean atom's volume. No moment was put on the solute.", "Its binding energy with a vacancy of W1 at 2.74 Å is 0.79 eV, so they attract. There the Sn, which is on W2, moves 0.27 Å towards the empty site. With other neighbours it is 0.63 eV for Mo at 2.74 Å and −0.03 eV for W2 at 3.17 Å. Each is counted from the solute and the vacancy in cells of their own, with every cell corrected for its strain. A lone vacancy takes 3.47 eV on Mo, 3.48 eV on W2 and 3.54 eV on W1, in the growth for which the heat of solution is given.", "The remaining notes are on the crystal's structure and ground state.", "The crystal lies 8 meV per atom above another structure of this formula, one from Alexandria in space group R-3m."]}, "run_times": {"this_property": ["Choice of a supercell: 2 s on 16 vCPUs (AMD EPYC).", "r²SCAN single point, 8 runs: from 11 s (8 atoms, 12×12×12 k-mesh) to 10 min (64 atoms, 6×6×6 k-mesh) on 4 vCPUs, summing to 31 min.", "r²SCAN single point (64 atoms, 6×6×6 k-mesh): 5 s on one H100 GPU.", "r²SCAN single point, 12 runs (63 atoms): from 42 s (3×3×3 k-mesh, spin-polarised) to 6.5 min (6×6×6 k-mesh) on 16 vCPUs (AMD EPYC), summing to 33 min.", "r²SCAN relaxation in a fixed cell, 6 runs (64 atoms, 3×3×3 k-mesh): from 44 s (3 steps) to 1.8 min (4 steps) on 4 vCPUs, summing to 7.8 min.", "r²SCAN relaxation in a fixed cell, 12 runs (3×3×3 k-mesh): from 25 s (64 atoms, 4 steps) to 3.0 min (63 atoms, 6 steps) on 16 vCPUs (AMD EPYC), summing to 15 min.", "Together these used 15 vCPU-hours and 5 s of an H100.", "Its runs, timed or not, include those on the perfect crystal, but not any shared ones behind its elements' energies and its competing phases."]}}